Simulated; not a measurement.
{"formula": "TaNbVMo", "space_group": "Imm2", "property": "plasma frequency and Fermi velocity", "method": {"name": "r²SCAN", "program": "The DFT code and BoltzTraP2 26.3.1", "known_error": "In our tests on 28 metals, its plasma frequencies missed the measured ones by 13% in the median and were mostly too high, most of all in the magnets Fe and FeSn, at 1.7 and 2.6 times the measured."}, "notes": ["BoltzTraP2 interpolated the bands from 1193 irreducible k-points. The sums over the Fermi surface are at 300 K, without spin–orbit coupling. The plasma frequency is Drude's, unscreened. All electrons are taken to have one mean free path λ, which isn't calculated. Correlations that make electrons heavier are left out.", "These are the figures of the magnetic order that is given, and can change much with that order."], "caution": "The crystal's structure or ground state is in some doubt; see the notes after the results.", "structure": {"cell": {"a": 3.18, "b": 4.504, "c": 9.092}, "sites": [["Ta", "2a", 0, 0, 0], ["Nb", "2b", 0, 0.5, 0.2374], ["V", "2b", 0, 0.5, 0.7596], ["Mo", "2a", 0, 0, 0.4935]], "relaxed_in": "r²SCAN", "starting_structure": "a calculated one from the Alexandria database"}, "values": {"plasma_frequency_eV": 5.8, "rms_fermi_velocity_1e5_m_per_s": 4.68, "resistivity_times_mean_free_path_1e-16_ohm_m2": 7.52, "lowest_plasma_frequency_eV": 4.5, "highest_plasma_frequency_eV": 6.92, "resistivity_times_mean_free_path_along_best_axis_1e-16_ohm_m2": 5.3, "resistivity_times_mean_free_path_along_worst_axis_1e-16_ohm_m2": 12.0, "spin_polarisation_of_current_percent": 8}, "ground_state": {"method": "r²SCAN", "program": "dft", "energy_above_hull_meV_per_atom": 77, "magnetic_order": "ferromagnetic", "kind_of_order_is_decided_in_this_method": false}, "notes_on_the_results": {"notes": ["The plasma frequency is 6.92 eV along a, 5.74 along b and 4.50 along c, with a root mean square of 5.80.", "The resistivity times λ is 5.30 × 10⁻¹⁶ Ω m² along a, 7.86 along b and 12.0 along c, with a harmonic mean of 7.52.", "The mean plasma frequency is 4.26 eV for the majority spin and 3.94 eV for the minority spin, which add in squares. In these sums the two spins have 0.42 and 0.54 states per eV and atom, with root-mean-square velocities of 5.21 and 4.22 × 10⁵ m/s. With one relaxation time, the current's spin polarisation is 8%, in favour of the majority spin.", "The remaining notes are on the crystal's structure and ground state.", "The magnetic order is undecided, since the lowest states are too close to rank with confidence. DFT often gives a metal weak moments that the real one lacks, so this one's may not be real."]}, "run_times": {"this_property": ["r²SCAN single point with band energies, 5 runs (4 atoms, 3,456 k-points, spin-polarised): from 21 s (bands at 188 k-points) to 37 s (bands at 320 k-points) on 16 vCPUs (AMD EPYC), summing to 2.4 min.", "BoltzTraP2, band interpolation and Boltzmann transport, 3 runs (4 atoms): from 14 s (11 bands, 520 irreducible k-points) to 18 s (11 bands, 1,193 irreducible k-points) on 4 vCPUs, summing to 47 s.", "Together these used 41 vCPU-minutes."]}}